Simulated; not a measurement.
{"series": "dissociative adsorption, as the face changes (reaction: SiCl₄(g) → SiCl₃* + Cl*; crystal: Si; cover of the other sites: H)", "what_changes": "the face", "about": "These values are gathered from the members' own records, and the series may have further members that aren't given here. A pair of members is compared in the methods that have both. The methods disagree on it if two put it in opposite orders, each by more than any stated margin, and it's otherwise too close to tell if one is within that margin. Signs are counted likewise. A percentage is null where the mean size is within the margin. Agreement between methods doesn't show that they're right.", "quantities": [{"quantity": "the barrier from the lowest earlier minimum on the surface to the saddle, in eV", "methods_and_checks": [{"for": ["(001)-2×1 with rebonded SB steps, at two neighbouring rebonded atoms at a step's foot (bare Si and bare Si)", "(001)-2×1 with unrebonded SB steps, at two neighbouring atoms of a step's edge (bare Si and bare Si)", "(111), at two neighbouring top atoms (bare Si and bare Si)"], "about": "Plane-wave PAW DFT on slabs in the DFT code, with no zero-point terms. A learned potential proposed the structures, r²SCAN+rVV10 converged them, and any other method is a single point on those. This sort of step missed our check against measurements. Against 3 measured activation energies of hydrides' and HCl's sticking on Si(001) and Ge(001), with zero-point terms added and the lowest of our mechanisms for each, r²SCAN+rVV10 was off by 0.33 eV on average (98% of their mean size), and too low in each. On the same structures the error was 0.26 eV (77%) in HSE06-D3(BJ), 0.21 eV (62%) in rev-vdW-DF2, 0.19 eV (57%) in RPBE. An apparent activation energy of sticking is only a rough measure of the saddle's energy from the gas. RPBE has no dispersion term, so can put a state that dispersion binds, as it does a large adsorbed molecule, far too high. The methods' agreement is therefore also counted without it."}, {"for": ["(001)-2×1, at the two atoms of one dimer (bare Si and bare Si)", "(110), at two bonded surface atoms (bare Si and bare Si)"], "about": "Plane-wave PAW DFT on slabs in the DFT code, with no zero-point terms. A learned potential proposed the structures, r²SCAN+rVV10 converged them, and any other method is a single point on those. This sort of step missed our check against measurements. Against 3 measured activation energies of hydrides' and HCl's sticking on Si(001) and Ge(001), with zero-point terms added and the lowest of our mechanisms for each, r²SCAN+rVV10 was off by 0.33 eV on average (98% of their mean size), and too low in each. On the same structures the error was 0.26 eV (77%) in HSE06-D3(BJ), 0.21 eV (62%) in rev-vdW-DF2, 0.19 eV (57%) in RPBE. An apparent activation energy of sticking is only a rough measure of the saddle's energy from the gas. RPBE has no dispersion term, so can put a state that dispersion binds, as it does a large adsorbed molecule, far too high. The methods' agreement is therefore also counted without it. A value “on a cluster” is a hybrid's on the slab, corrected to the named method on a cluster that is cut from it, and so isn't independent of that hybrid's."}], "members": [{"member": "(001)-2×1 with rebonded SB steps, at two neighbouring rebonded atoms at a step's foot (bare Si and bare Si)", "note": "No path was found."}, {"member": "(001)-2×1 with unrebonded SB steps, at two neighbouring atoms of a step's edge (bare Si and bare Si)", "note": "Its own record lists a doubt.", "r²SCAN+rVV10": 0.96, "HSE06-D3(BJ)": 0.82, "rev-vdW-DF2": 0.65, "RPBE": 1.14}, {"member": "(001)-2×1, at the two atoms of one dimer (bare Si and bare Si)", "r²SCAN+rVV10": 0.34, "HSE06-D3(BJ)": 0.3, "rev-vdW-DF2": 0.31, "RPBE": 0.47, "ωB97M-V on a cluster": 0.37}, {"member": "(110), at two bonded surface atoms (bare Si and bare Si)", "r²SCAN+rVV10": 0.38, "CCSD(T) on a cluster": 0.48, "HSE06-D3(BJ)": 0.35, "rev-vdW-DF2": 0.35, "RPBE": 0.62, "ωB97M-V on a cluster": 0.42}, {"member": "(111), at two neighbouring top atoms (bare Si and bare Si)", "r²SCAN+rVV10": 0.55, "HSE06-D3(BJ)": 0.44, "rev-vdW-DF2": 0.26, "RPBE": 0.59}], "agreement": {"margin": 0.03, "all methods but RPBE and ωB97M-V on a cluster and CCSD(T) on a cluster": {"on_each_member's_sign": {"agree": 4, "disagree": 0}, "on_each_pair's_order": {"agree": 4, "disagree": 2}}, "all methods": {"on_each_member's_sign": {"agree": 4, "disagree": 0}, "on_each_pair's_order": {"agree": 4, "disagree": 2}}, "HSE06-D3(BJ) against r²SCAN+rVV10": {"on_each_member's_sign": {"agree": 4, "disagree": 0}, "on_each_pair's_order": {"agree": 6, "disagree": 0}, "mean_difference": -0.08, "mean_absolute_difference_as_percent_of_the_mean_size": 14.3, "mean_absolute_difference_in_changes_between_members_as_percent_of_their_mean_size": 19.7}, "rev-vdW-DF2 against r²SCAN+rVV10": {"on_each_member's_sign": {"agree": 4, "disagree": 0}, "on_each_pair's_order": {"agree": 4, "disagree": 2}, "mean_difference": -0.165, "mean_absolute_difference_as_percent_of_the_mean_size": 29.6, "mean_absolute_difference_in_changes_between_members_as_percent_of_their_mean_size": 54.2}, "RPBE against r²SCAN+rVV10": {"on_each_member's_sign": {"agree": 4, "disagree": 0}, "on_each_pair's_order": {"agree": 5, "disagree": 0, "too_close_to_tell": 1}, "mean_difference": 0.147, "mean_absolute_difference_as_percent_of_the_mean_size": 26.5, "mean_absolute_difference_in_changes_between_members_as_percent_of_their_mean_size": 32.0}, "ωB97M-V on a cluster against r²SCAN+rVV10": {"on_each_member's_sign": {"agree": 2, "disagree": 0}, "on_each_pair's_order": {"agree": 1, "disagree": 0}, "mean_difference": 0.035, "mean_absolute_difference_as_percent_of_the_mean_size": 9.7, "mean_absolute_difference_in_changes_between_members_as_percent_of_their_mean_size": 25.0}}}, {"quantity": "the largest rise on the whole way from the reactants to the products, any desorption included, in eV", "methods_and_checks": [{"for": ["(001)-2×1 with rebonded SB steps, at two neighbouring rebonded atoms at a step's foot (bare Si and bare Si)", "(001)-2×1 with unrebonded SB steps, at two neighbouring atoms of a step's edge (bare Si and bare Si)", "(111), at two neighbouring top atoms (bare Si and bare Si)"], "about": "Plane-wave PAW DFT on slabs in the DFT code, with no zero-point terms. A learned potential proposed the structures, r²SCAN+rVV10 converged them, and any other method is a single point on those. This sort of step missed our check against measurements. Against 3 measured activation energies of hydrides' and HCl's sticking on Si(001) and Ge(001), with zero-point terms added and the lowest of our mechanisms for each, r²SCAN+rVV10 was off by 0.33 eV on average (98% of their mean size), and too low in each. On the same structures the error was 0.26 eV (77%) in HSE06-D3(BJ), 0.21 eV (62%) in rev-vdW-DF2, 0.19 eV (57%) in RPBE. An apparent activation energy of sticking is only a rough measure of the saddle's energy from the gas. RPBE has no dispersion term, so can put a state that dispersion binds, as it does a large adsorbed molecule, far too high. The methods' agreement is therefore also counted without it."}, {"for": ["(001)-2×1, at the two atoms of one dimer (bare Si and bare Si)", "(110), at two bonded surface atoms (bare Si and bare Si)"], "about": "Plane-wave PAW DFT on slabs in the DFT code, with no zero-point terms. A learned potential proposed the structures, r²SCAN+rVV10 converged them, and any other method is a single point on those. This sort of step missed our check against measurements. Against 3 measured activation energies of hydrides' and HCl's sticking on Si(001) and Ge(001), with zero-point terms added and the lowest of our mechanisms for each, r²SCAN+rVV10 was off by 0.33 eV on average (98% of their mean size), and too low in each. On the same structures the error was 0.26 eV (77%) in HSE06-D3(BJ), 0.21 eV (62%) in rev-vdW-DF2, 0.19 eV (57%) in RPBE. An apparent activation energy of sticking is only a rough measure of the saddle's energy from the gas. RPBE has no dispersion term, so can put a state that dispersion binds, as it does a large adsorbed molecule, far too high. The methods' agreement is therefore also counted without it. A value “on a cluster” is a hybrid's on the slab, corrected to the named method on a cluster that is cut from it, and so isn't independent of that hybrid's."}], "members": [{"member": "(001)-2×1 with rebonded SB steps, at two neighbouring rebonded atoms at a step's foot (bare Si and bare Si)", "note": "No path was found."}, {"member": "(001)-2×1 with unrebonded SB steps, at two neighbouring atoms of a step's edge (bare Si and bare Si)", "note": "Its own record lists a doubt.", "r²SCAN+rVV10": 0.96, "HSE06-D3(BJ)": 0.82, "rev-vdW-DF2": 0.65, "RPBE": 1.39}, {"member": "(001)-2×1, at the two atoms of one dimer (bare Si and bare Si)", "r²SCAN+rVV10": 0.34, "HSE06-D3(BJ)": 0.3, "rev-vdW-DF2": 0.31, "RPBE": 0.67, "ωB97M-V on a cluster": 0.37}, {"member": "(110), at two bonded surface atoms (bare Si and bare Si)", "r²SCAN+rVV10": 0.38, "CCSD(T) on a cluster": 0.48, "HSE06-D3(BJ)": 0.35, "rev-vdW-DF2": 0.35, "RPBE": 0.83, "ωB97M-V on a cluster": 0.42}, {"member": "(111), at two neighbouring top atoms (bare Si and bare Si)", "r²SCAN+rVV10": 0.55, "HSE06-D3(BJ)": 0.44, "rev-vdW-DF2": 0.26, "RPBE": 0.79}], "agreement": {"margin": 0.03, "all methods but RPBE and ωB97M-V on a cluster and CCSD(T) on a cluster": {"on_each_member's_sign": {"agree": 4, "disagree": 0}, "on_each_pair's_order": {"agree": 4, "disagree": 2}}, "all methods": {"on_each_member's_sign": {"agree": 4, "disagree": 0}, "on_each_pair's_order": {"agree": 4, "disagree": 2}}, "HSE06-D3(BJ) against r²SCAN+rVV10": {"on_each_member's_sign": {"agree": 4, "disagree": 0}, "on_each_pair's_order": {"agree": 6, "disagree": 0}, "mean_difference": -0.08, "mean_absolute_difference_as_percent_of_the_mean_size": 14.3, "mean_absolute_difference_in_changes_between_members_as_percent_of_their_mean_size": 19.7}, "rev-vdW-DF2 against r²SCAN+rVV10": {"on_each_member's_sign": {"agree": 4, "disagree": 0}, "on_each_pair's_order": {"agree": 4, "disagree": 2}, "mean_difference": -0.165, "mean_absolute_difference_as_percent_of_the_mean_size": 29.6, "mean_absolute_difference_in_changes_between_members_as_percent_of_their_mean_size": 54.2}, "RPBE against r²SCAN+rVV10": {"on_each_member's_sign": {"agree": 4, "disagree": 0}, "on_each_pair's_order": {"agree": 5, "disagree": 1}, "mean_difference": 0.362, "mean_absolute_difference_as_percent_of_the_mean_size": 65.0, "mean_absolute_difference_in_changes_between_members_as_percent_of_their_mean_size": 36.0}, "ωB97M-V on a cluster against r²SCAN+rVV10": {"on_each_member's_sign": {"agree": 2, "disagree": 0}, "on_each_pair's_order": {"agree": 1, "disagree": 0}, "mean_difference": 0.035, "mean_absolute_difference_as_percent_of_the_mean_size": 9.7, "mean_absolute_difference_in_changes_between_members_as_percent_of_their_mean_size": 25.0}}}, {"quantity": "the saddle's energy from the gas, in eV", "methods_and_checks": [{"for": ["(001)-2×1 with rebonded SB steps, at two neighbouring rebonded atoms at a step's foot (bare Si and bare Si)", "(001)-2×1 with unrebonded SB steps, at two neighbouring atoms of a step's edge (bare Si and bare Si)", "(111), at two neighbouring top atoms (bare Si and bare Si)"], "about": "Plane-wave PAW DFT on slabs in the DFT code, with no zero-point terms. A learned potential proposed the structures, r²SCAN+rVV10 converged them, and any other method is a single point on those. This sort of step missed our check against measurements. Against 3 measured activation energies of hydrides' and HCl's sticking on Si(001) and Ge(001), with zero-point terms added and the lowest of our mechanisms for each, r²SCAN+rVV10 was off by 0.33 eV on average (98% of their mean size), and too low in each. On the same structures the error was 0.26 eV (77%) in HSE06-D3(BJ), 0.21 eV (62%) in rev-vdW-DF2, 0.19 eV (57%) in RPBE. An apparent activation energy of sticking is only a rough measure of the saddle's energy from the gas. RPBE has no dispersion term, so can put a state that dispersion binds, as it does a large adsorbed molecule, far too high. The methods' agreement is therefore also counted without it."}, {"for": ["(001)-2×1, at the two atoms of one dimer (bare Si and bare Si)", "(110), at two bonded surface atoms (bare Si and bare Si)"], "about": "Plane-wave PAW DFT on slabs in the DFT code, with no zero-point terms. A learned potential proposed the structures, r²SCAN+rVV10 converged them, and any other method is a single point on those. This sort of step missed our check against measurements. Against 3 measured activation energies of hydrides' and HCl's sticking on Si(001) and Ge(001), with zero-point terms added and the lowest of our mechanisms for each, r²SCAN+rVV10 was off by 0.33 eV on average (98% of their mean size), and too low in each. On the same structures the error was 0.26 eV (77%) in HSE06-D3(BJ), 0.21 eV (62%) in rev-vdW-DF2, 0.19 eV (57%) in RPBE. An apparent activation energy of sticking is only a rough measure of the saddle's energy from the gas. RPBE has no dispersion term, so can put a state that dispersion binds, as it does a large adsorbed molecule, far too high. The methods' agreement is therefore also counted without it. A value “on a cluster” is a hybrid's on the slab, corrected to the named method on a cluster that is cut from it, and so isn't independent of that hybrid's."}], "members": [{"member": "(001)-2×1 with rebonded SB steps, at two neighbouring rebonded atoms at a step's foot (bare Si and bare Si)", "note": "No path was found."}, {"member": "(001)-2×1 with unrebonded SB steps, at two neighbouring atoms of a step's edge (bare Si and bare Si)", "note": "Its own record lists a doubt.", "r²SCAN+rVV10": 0.59, "HSE06-D3(BJ)": 0.28, "rev-vdW-DF2": 0.28, "RPBE": 1.39}, {"member": "(001)-2×1, at the two atoms of one dimer (bare Si and bare Si)", "r²SCAN+rVV10": -0.03, "HSE06-D3(BJ)": -0.25, "rev-vdW-DF2": -0.07, "RPBE": 0.67, "ωB97M-V on a cluster": -0.15}, {"member": "(110), at two bonded surface atoms (bare Si and bare Si)", "r²SCAN+rVV10": 0.02, "CCSD(T) on a cluster": 0.05, "HSE06-D3(BJ)": -0.17, "rev-vdW-DF2": -0.01, "RPBE": 0.83, "ωB97M-V on a cluster": -0.06}, {"member": "(111), at two neighbouring top atoms (bare Si and bare Si)", "r²SCAN+rVV10": 0.2, "HSE06-D3(BJ)": -0.09, "rev-vdW-DF2": -0.12, "RPBE": 0.79}], "agreement": {"margin": 0.03, "all methods but RPBE and ωB97M-V on a cluster and CCSD(T) on a cluster": {"on_each_member's_sign": {"agree": 1, "disagree": 1, "too_close_to_tell": 2}, "on_each_pair's_order": {"agree": 4, "disagree": 2}}, "all methods": {"on_each_member's_sign": {"agree": 1, "disagree": 3}, "on_each_pair's_order": {"agree": 4, "disagree": 2}}, "HSE06-D3(BJ) against r²SCAN+rVV10": {"on_each_member's_sign": {"agree": 1, "disagree": 1, "too_close_to_tell": 2}, "on_each_pair's_order": {"agree": 6, "disagree": 0}, "mean_difference": -0.253, "mean_absolute_difference_as_percent_of_the_mean_size": 120.2, "mean_absolute_difference_in_changes_between_members_as_percent_of_their_mean_size": 21.1}, "rev-vdW-DF2 against r²SCAN+rVV10": {"on_each_member's_sign": {"agree": 1, "disagree": 1, "too_close_to_tell": 2}, "on_each_pair's_order": {"agree": 4, "disagree": 2}, "mean_difference": -0.175, "mean_absolute_difference_as_percent_of_the_mean_size": 83.3, "mean_absolute_difference_in_changes_between_members_as_percent_of_their_mean_size": 55.9}, "RPBE against r²SCAN+rVV10": {"on_each_member's_sign": {"agree": 2, "disagree": 0, "too_close_to_tell": 2}, "on_each_pair's_order": {"agree": 5, "disagree": 1}, "mean_difference": 0.725, "mean_absolute_difference_as_percent_of_the_mean_size": 345.2, "mean_absolute_difference_in_changes_between_members_as_percent_of_their_mean_size": 37.3}, "ωB97M-V on a cluster against r²SCAN+rVV10": {"on_each_member's_sign": {"agree": 0, "disagree": 0, "too_close_to_tell": 2}, "on_each_pair's_order": {"agree": 1, "disagree": 0}, "mean_difference": -0.1, "mean_absolute_difference_as_percent_of_the_mean_size": null, "mean_absolute_difference_in_changes_between_members_as_percent_of_their_mean_size": 80.0}}}, {"quantity": "the adsorption energy, in eV", "methods_and_checks": [{"for": ["(001)-2×1 with rebonded SB steps, at two neighbouring rebonded atoms at a step's foot (bare Si and bare Si)", "(001)-2×1 with unrebonded SB steps, at two neighbouring atoms of a step's edge (bare Si and bare Si)", "(111), at two neighbouring top atoms (bare Si and bare Si)"], "about": "Plane-wave PAW DFT on slabs in the DFT code, with no zero-point terms. A learned potential proposed the structures, r²SCAN+rVV10 converged them, and any other method is a single point on those. This sort of step missed our check against measurements. Against 3 measured activation energies of hydrides' and HCl's sticking on Si(001) and Ge(001), with zero-point terms added and the lowest of our mechanisms for each, r²SCAN+rVV10 was off by 0.33 eV on average (98% of their mean size), and too low in each. On the same structures the error was 0.26 eV (77%) in HSE06-D3(BJ), 0.21 eV (62%) in rev-vdW-DF2, 0.19 eV (57%) in RPBE. An apparent activation energy of sticking is only a rough measure of the saddle's energy from the gas. RPBE has no dispersion term, so can put a state that dispersion binds, as it does a large adsorbed molecule, far too high. The methods' agreement is therefore also counted without it."}, {"for": ["(001)-2×1, at the two atoms of one dimer (bare Si and bare Si)", "(110), at two bonded surface atoms (bare Si and bare Si)"], "about": "Plane-wave PAW DFT on slabs in the DFT code, with no zero-point terms. A learned potential proposed the structures, r²SCAN+rVV10 converged them, and any other method is a single point on those. This sort of step missed our check against measurements. Against 3 measured activation energies of hydrides' and HCl's sticking on Si(001) and Ge(001), with zero-point terms added and the lowest of our mechanisms for each, r²SCAN+rVV10 was off by 0.33 eV on average (98% of their mean size), and too low in each. On the same structures the error was 0.26 eV (77%) in HSE06-D3(BJ), 0.21 eV (62%) in rev-vdW-DF2, 0.19 eV (57%) in RPBE. An apparent activation energy of sticking is only a rough measure of the saddle's energy from the gas. RPBE has no dispersion term, so can put a state that dispersion binds, as it does a large adsorbed molecule, far too high. The methods' agreement is therefore also counted without it. A value “on a cluster” is a hybrid's on the slab, corrected to the named method on a cluster that is cut from it, and so isn't independent of that hybrid's."}], "members": [{"member": "(001)-2×1 with rebonded SB steps, at two neighbouring rebonded atoms at a step's foot (bare Si and bare Si)", "r²SCAN+rVV10": -0.39, "HSE06-D3(BJ)": -0.55, "rev-vdW-DF2": -0.4, "RPBE": 0.23}, {"member": "(001)-2×1 with unrebonded SB steps, at two neighbouring atoms of a step's edge (bare Si and bare Si)", "note": "Its own record lists a doubt.", "r²SCAN+rVV10": -0.37, "HSE06-D3(BJ)": -0.54, "rev-vdW-DF2": -0.38, "RPBE": 0.25}, {"member": "(001)-2×1, at the two atoms of one dimer (bare Si and bare Si)", "r²SCAN+rVV10": -0.37, "HSE06-D3(BJ)": -0.55, "rev-vdW-DF2": -0.39, "RPBE": 0.2, "ωB97M-V on a cluster": -0.51}, {"member": "(110), at two bonded surface atoms (bare Si and bare Si)", "r²SCAN+rVV10": -0.35, "CCSD(T) on a cluster": -0.43, "HSE06-D3(BJ)": -0.52, "rev-vdW-DF2": -0.36, "RPBE": 0.21, "ωB97M-V on a cluster": -0.48}, {"member": "(111), at two neighbouring top atoms (bare Si and bare Si)", "r²SCAN+rVV10": -0.35, "HSE06-D3(BJ)": -0.53, "rev-vdW-DF2": -0.37, "RPBE": 0.2}], "agreement": {"margin": 0.03, "all methods but RPBE and ωB97M-V on a cluster and CCSD(T) on a cluster": {"on_each_member's_sign": {"agree": 5, "disagree": 0}, "on_each_pair's_order": {"agree": 0, "disagree": 0, "too_close_to_tell": 10}}, "all methods": {"on_each_member's_sign": {"agree": 0, "disagree": 5}, "on_each_pair's_order": {"agree": 0, "disagree": 0, "too_close_to_tell": 10}}, "HSE06-D3(BJ) against r²SCAN+rVV10": {"on_each_member's_sign": {"agree": 5, "disagree": 0}, "on_each_pair's_order": {"agree": 0, "disagree": 0, "too_close_to_tell": 10}, "mean_difference": -0.172, "mean_absolute_difference_as_percent_of_the_mean_size": 47.0, "mean_absolute_difference_in_changes_between_members_as_percent_of_their_mean_size": null}, "rev-vdW-DF2 against r²SCAN+rVV10": {"on_each_member's_sign": {"agree": 5, "disagree": 0}, "on_each_pair's_order": {"agree": 1, "disagree": 0, "too_close_to_tell": 9}, "mean_difference": -0.014, "mean_absolute_difference_as_percent_of_the_mean_size": 3.8, "mean_absolute_difference_in_changes_between_members_as_percent_of_their_mean_size": null}, "RPBE against r²SCAN+rVV10": {"on_each_member's_sign": {"agree": 0, "disagree": 5}, "on_each_pair's_order": {"agree": 0, "disagree": 0, "too_close_to_tell": 10}, "mean_difference": 0.584, "mean_absolute_difference_as_percent_of_the_mean_size": 159.6, "mean_absolute_difference_in_changes_between_members_as_percent_of_their_mean_size": null}, "ωB97M-V on a cluster against r²SCAN+rVV10": {"on_each_member's_sign": {"agree": 2, "disagree": 0}, "on_each_pair's_order": {"agree": 0, "disagree": 0, "too_close_to_tell": 1}, "mean_difference": -0.135, "mean_absolute_difference_as_percent_of_the_mean_size": 37.5, "mean_absolute_difference_in_changes_between_members_as_percent_of_their_mean_size": null}}}, {"quantity": "the reaction energy, in eV", "methods_and_checks": [{"for": ["(001)-2×1 with rebonded SB steps, at two neighbouring rebonded atoms at a step's foot (bare Si and bare Si)", "(001)-2×1 with unrebonded SB steps, at two neighbouring atoms of a step's edge (bare Si and bare Si)", "(111), at two neighbouring top atoms (bare Si and bare Si)"], "about": "Plane-wave PAW DFT on slabs in the DFT code, with no zero-point terms. A learned potential proposed the structures, r²SCAN+rVV10 converged them, and any other method is a single point on those. This sort of step missed our check against measurements. Against 3 measured activation energies of hydrides' and HCl's sticking on Si(001) and Ge(001), with zero-point terms added and the lowest of our mechanisms for each, r²SCAN+rVV10 was off by 0.33 eV on average (98% of their mean size), and too low in each. On the same structures the error was 0.26 eV (77%) in HSE06-D3(BJ), 0.21 eV (62%) in rev-vdW-DF2, 0.19 eV (57%) in RPBE. An apparent activation energy of sticking is only a rough measure of the saddle's energy from the gas. RPBE has no dispersion term, so can put a state that dispersion binds, as it does a large adsorbed molecule, far too high. The methods' agreement is therefore also counted without it."}, {"for": ["(001)-2×1, at the two atoms of one dimer (bare Si and bare Si)", "(110), at two bonded surface atoms (bare Si and bare Si)"], "about": "Plane-wave PAW DFT on slabs in the DFT code, with no zero-point terms. A learned potential proposed the structures, r²SCAN+rVV10 converged them, and any other method is a single point on those. This sort of step missed our check against measurements. Against 3 measured activation energies of hydrides' and HCl's sticking on Si(001) and Ge(001), with zero-point terms added and the lowest of our mechanisms for each, r²SCAN+rVV10 was off by 0.33 eV on average (98% of their mean size), and too low in each. On the same structures the error was 0.26 eV (77%) in HSE06-D3(BJ), 0.21 eV (62%) in rev-vdW-DF2, 0.19 eV (57%) in RPBE. An apparent activation energy of sticking is only a rough measure of the saddle's energy from the gas. RPBE has no dispersion term, so can put a state that dispersion binds, as it does a large adsorbed molecule, far too high. The methods' agreement is therefore also counted without it. A value “on a cluster” is a hybrid's on the slab, corrected to the named method on a cluster that is cut from it, and so isn't independent of that hybrid's."}], "members": [{"member": "(001)-2×1 with rebonded SB steps, at two neighbouring rebonded atoms at a step's foot (bare Si and bare Si)", "r²SCAN+rVV10": -2.7, "HSE06-D3(BJ)": -2.97, "rev-vdW-DF2": -2.76, "RPBE": -1.89, "ωB97M-V": -3.11}, {"member": "(001)-2×1 with unrebonded SB steps, at two neighbouring atoms of a step's edge (bare Si and bare Si)", "note": "Its own record lists a doubt.", "r²SCAN+rVV10": -2.15, "HSE06-D3(BJ)": -2.49, "rev-vdW-DF2": -2.24, "RPBE": -0.99}, {"member": "(001)-2×1, at the two atoms of one dimer (bare Si and bare Si)", "r²SCAN+rVV10": -2.6, "HSE06-D3(BJ)": -2.86, "rev-vdW-DF2": -2.47, "RPBE": -1.54, "ωB97M-V on a cluster": -2.76}, {"member": "(110), at two bonded surface atoms (bare Si and bare Si)", "r²SCAN+rVV10": -2.26, "CCSD(T) on a cluster": -2.35, "HSE06-D3(BJ)": -2.47, "rev-vdW-DF2": -2.12, "RPBE": -1.09, "ωB97M-V on a cluster": -2.37}, {"member": "(111), at two neighbouring top atoms (bare Si and bare Si)", "r²SCAN+rVV10": -2.58, "HSE06-D3(BJ)": -2.89, "rev-vdW-DF2": -2.68, "RPBE": -1.66}], "agreement": {"margin": 0.03, "all methods but RPBE and ωB97M-V on a cluster and CCSD(T) on a cluster": {"on_each_member's_sign": {"agree": 5, "disagree": 0}, "on_each_pair's_order": {"agree": 8, "disagree": 1, "too_close_to_tell": 1}}, "all methods": {"on_each_member's_sign": {"agree": 5, "disagree": 0}, "on_each_pair's_order": {"agree": 8, "disagree": 1, "too_close_to_tell": 1}}, "HSE06-D3(BJ) against r²SCAN+rVV10": {"on_each_member's_sign": {"agree": 5, "disagree": 0}, "on_each_pair's_order": {"agree": 8, "disagree": 0, "too_close_to_tell": 2}, "mean_difference": -0.278, "mean_absolute_difference_as_percent_of_the_mean_size": 11.3, "mean_absolute_difference_in_changes_between_members_as_percent_of_their_mean_size": 21.5}, "rev-vdW-DF2 against r²SCAN+rVV10": {"on_each_member's_sign": {"agree": 5, "disagree": 0}, "on_each_pair's_order": {"agree": 8, "disagree": 1, "too_close_to_tell": 1}, "mean_difference": 0.004, "mean_absolute_difference_as_percent_of_the_mean_size": 4.2, "mean_absolute_difference_in_changes_between_members_as_percent_of_their_mean_size": 48.6}, "RPBE against r²SCAN+rVV10": {"on_each_member's_sign": {"agree": 5, "disagree": 0}, "on_each_pair's_order": {"agree": 9, "disagree": 0, "too_close_to_tell": 1}, "mean_difference": 1.02, "mean_absolute_difference_as_percent_of_the_mean_size": 41.7, "mean_absolute_difference_in_changes_between_members_as_percent_of_their_mean_size": 66.7}, "ωB97M-V on a cluster against r²SCAN+rVV10": {"on_each_member's_sign": {"agree": 2, "disagree": 0}, "on_each_pair's_order": {"agree": 1, "disagree": 0}, "mean_difference": -0.135, "mean_absolute_difference_as_percent_of_the_mean_size": 5.6, "mean_absolute_difference_in_changes_between_members_as_percent_of_their_mean_size": 14.7}}}]}